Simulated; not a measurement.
{"formula": "FeTiO3", "space_group": "R-3", "property": "relaxed structure and ground state", "method": {"name": "r²SCAN+D4", "program": "dft", "in_general": "The crystal is relaxed with density functional theory in a plane-wave PAW code, using r²SCAN+D4, with spin. That is r²SCAN, a meta-GGA functional, with the D4 correction for dispersion forces. DFT starts from a learned potential's guess (PET-MAD or PET-OMat) where that lies near the starting structure, and from the starting structure too where the guess goes far. A few collinear magnetic orders are tried wherever a moment survives, and the relaxation keeps the starting symmetry unless such an order lowers it. All this is at 0 K, for perfectly ordered crystals, without zero-point energy, spin–orbit coupling or a Hubbard U. D4 adds an attraction between pairs of atoms, whose strength goes by their elements, their numbers of neighbours and their estimated charges, and a term for triples. For many elements the pairs' strength can change abruptly with the number of neighbours, which put steps of up to 40 meV per atom in the energies of their measured crystals as we scaled the cells. Such steps turned up with Be, Na, Mg, K, Ca, Cr, Mn, Fe, Co, Ni, Rb, Sr, Tc, Ru, Pd, In, Sn, Cs, Ba, Eu, Re, Os, Tl and Pb, though seldom with some of them. Smaller ones, of up to about 7 meV per atom, also turned up with some of the other elements, most often Mo and W.", "caveats": ["The ground state's runs didn't search the filling of the open d or f shell, so a state of lower energy, perhaps with a gap, may have been missed."]}, "notes": ["The Fe ions lie on a symmetry axis with their d level partly filled, and no run started from a Jahn–Teller distortion that alternates from ion to ion. So r²SCAN+D4 could have missed a gap that needs such a distortion, or an order of the orbitals or charges.", "The dispersion term of r²SCAN+D4 can change abruptly with an atom's number of neighbours. As we scaled measured crystals' cells, this put steps of up to 39 meV per atom in the energies of some with Fe. We didn't check this crystal or its elements' references for such a step. One could make its cell and energy wrong."], "structure": {"cell": {"a": 5.084, "c": 13.729}, "sites": [["Fe", "6c", 0, 0, 0.1479], ["Ti", "6c", 0, 0, 0.3502], ["O", "18f", 0.0134, 0.3633, 0.92]], "relaxed_in": "r²SCAN+D4", "starting_structure": "a measured one from the Crystallography Open Database", "before_relaxation": {"space_group": "R-3", "cell": {"a": 5.088, "c": 14.091}, "sites": [["Fe", "6c", 0, 0, 0.1446], ["Ti", "6c", 0, 0, 0.3536], ["O", "18f", 0.0162, 0.373, 0.9217]]}}, "values": {"volume_Å3_per_atom": 10.24, "density_g_per_cm3": 4.92, "formation_energy_eV_per_atom": -2.6, "band_gap_eV": 0.09, "least_direct_gap_eV": 0.19, "magnetic_order": "ferromagnetic", "net_spin_moment_μB_per_formula_unit": 4.0, "largest_atomic_spin_moment_μB": 3.5}, "measured": ["Measured at an unlisted temperature: a = 5.088 Å and c = 14.091 Å (Yamanaka et al., Physics and Chemistry of Minerals, 2007; COD 9010912). The relaxed volume is 2.7% smaller. In the measured cell, the relaxed fractional coordinates put every atom within 0.05 Å of its measured place."], "notes_on_the_results": {"notes": ["Relaxed FeTiO₃: space group R-3, 10 atoms in the primitive cell, 10.24 Å³ per atom, 4.92 g/cm³", "Neighbours: Fe has 6 O (3 at 2.04 and 3 at 2.15 Å) [FeO₆ octahedron, angles 80 to 101°]. Ti has 6 O (3 at 1.90 and 3 at 2.07 Å) [TiO₆ octahedron, angles 83 to 101°]. O has 2 Ti at 1.90 and 2.07 Å and 2 Fe at 2.04 and 2.15 Å. The shortest Fe–Ti distance is 2.78 Å, Ti–Ti 2.97 Å and Fe–Fe 2.98 Å.", "Formation energy: −2.600 eV per atom, from ferromagnetic bcc Fe (space group Im-3m), ω-Ti (space group P6/mmm; r²SCAN+D4 puts this form 18 meV per atom lower than hcp Ti) and O₂ molecules.", "Magnetism: ferromagnetic, with a net moment of 4.00 μB per formula unit (μ₀M = 0.910 T). The moments within atomic spheres, whose radii are about 0.4 of each atom's shortest bond and so grow with it, are Fe 3.50, Ti −0.04, O 0.09 μB.", "This is the lowest state found from ten collinear starts. On the structure relaxed from parallel spins, rougher runs with fewer k-points give the states these energies in meV per Fe, by the share of Fe–Fe pairs that are opposed: parallel, 0; none at 2.98 Å and half at 4.06 Å, +12.1; none at 2.98 Å and all at 4.06 Å, +24; 1/3 at 2.98 Å and all at 4.06 Å, +44; all at 2.98 Å and all at 4.06 Å, +107. With each relaxed and with the full k-points, the best other state of short period lies 24 meV per Fe higher. An order that turns over less often, as with two layers up and two down, or unevenly, as with one spin in four, lies closer to parallel spins, at +11.9 meV per Fe with the full k-points, but isn't counted as the best other state. The list leaves out further states, from +46 up.", "Band gap (r²SCAN+D4): 0.09 eV, indirect, from a point near k = (0, 0, 1.27) to Γ. Both edges belong to the minority spin. The least direct gap within one spin is 0.19 eV, at Γ. Here k is in the reciprocal axes of the conventional cell."]}, "run_times": {"this_calculation": ["r²SCAN+D4 single point, 5 runs (10 atoms): from 4 s (6×6×6 k-mesh, light settings) to 14 s (6×6×6 k-mesh, spin-polarised, light settings) on 4 vCPUs (AMD EPYC), summing to 52 s.", "r²SCAN+D4 single point, 12 runs (spin-polarised): from 5 s to 86 s (both of those: 20 atoms, 108 k-points, light settings) on 16 vCPUs, summing to 5.8 min.", "r²SCAN+D4 relaxation, with its SCF unconverged (10 atoms, 432 k-points, spin-polarised, 1 step): 38 s on 16 vCPUs (AMD EPYC).", "r²SCAN+D4 relaxation, 3 runs (spin-polarised): from 58 s (20 atoms, 108 k-points, 9 steps) to 4.2 min (10 atoms, 432 k-points, 14 steps) on 16 vCPUs (AMD EPYC), summing to 7.0 min.", "r²SCAN+D4 single point with band energies, 2 runs (10 atoms, 1,024 k-points, spin-polarised): 22 s (bands at 10 k-points) and 73 s (bands at 393 k-points) on 16 vCPUs.", "Together these used 4.1 vCPU-hours."]}}